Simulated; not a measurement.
{"formula": "BrCl", "space_group": "Cmcm", "property": "band gap", "method": {"name": "HSE06, without phonons or spin–orbit coupling, but for the values that name the coupling", "program": "dft", "known_error": "In our tests on 150 semiconductors to which it gave 1 to 4 eV, HSE06 missed the measured gap by 0.3 eV on average, and was up to about 1 eV too narrow in ionic ones."}, "notes": ["HSE06's band edges were sought on its k-mesh, at points where the ground state's bands lie at or near their edges, and where its own levels pointed to a narrower gap. So a place that symmetry doesn't fix is usually taken from those bands, and is only rough.", "Coordinates of k are in the reciprocal axes of the conventional cell."], "structure": {"cell": {"a": 6.391, "b": 4.569, "c": 7.702}, "sites": [["Br", "4a", 0, 0, 0], ["Cl", "4c", 0, 0.313, 0.25]], "relaxed_in": "r²SCAN+rVV10", "starting_structure": "a calculated one from the Open Quantum Materials Database"}, "values": {"band_gap_eV": 2.95, "gap_type": "indirect", "valence_top_at": "zone-boundary point k = (1, 0, 0)", "conduction_bottom_at": "near k = (1, 0, 0.33)", "least_direct_gap_eV": 3.08, "least_direct_gap_at": "near k = (1, 0.11, 0)", "band_gap_with_spin_orbit_eV": 2.95}, "ground_state": {"method": "r²SCAN+rVV10", "program": "dft", "energy_above_hull_meV_per_atom": 0, "band_gap_eV": 1.95, "magnetic_order": "none"}, "notes_on_the_results": {"notes": ["At their nearest, the two edges' k-points lie 0.27 Å⁻¹ apart.", "Spin–orbit coupling doesn't change the gap in r²SCAN on this structure, and so is taken not to change HSE06's."]}, "run_times": {"this_property": ["HSE06 single point with band energies (4 atoms, 108 k-points, bands at 7 k-points): 13 s on 16 vCPUs (Intel Xeon).", "r²SCAN single point, 2 runs (4 atoms): 5 s (96 k-points) and 7 s (336 k-points) on 4 vCPUs (Intel Xeon).", "r²SCAN single point with band energies, 3 runs (4 atoms, 96 k-points): from 5 s (bands at 23 k-points) to 10 s (bands at 123 k-points) on 4 vCPUs (Intel Xeon), summing to 20 s.", "r²SCAN+SOC single point with band energies (4 atoms, 96 k-points, with a search for the band edges over many further k-points): 5 s on 16 vCPUs (Intel Xeon).", "Together these used 6.9 vCPU-minutes.", "Of these, the runs added for a study of the band edges with spin–orbit coupling (methods run: r²SCAN, r²SCAN+SOC) used 3.5 vCPU-minutes.", "A calculation may also rest on runs that weren't added for it."]}}